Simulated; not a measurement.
{"formula": "Na2AsI5", "space_group": "Cm", "property": "electric field gradients and quadrupole couplings", "method": {"name": "r²SCAN+rVV10", "program": "dft", "known_error": "In our tests on 74 crystals, 83 quadrupole couplings of various elements lay typically 10% from the measured ones, and within 25% four times in five, though small ones can be far off."}, "notes": ["The gradients are for atoms at rest. Vzz is the tensor's principal value of largest size. A coupling is the size of eQVzz/h, for the isotope's tabulated quadrupole moment Q (Stone, IAEA, INDC(NDS)-0833, 2021). A site's number counts its element's sites in the structure's order.", "Spin–orbit coupling is left out, which can move the gradients at and beside I. In our tests it moved some heavy elements' by next to nothing, and Bi's in Bi₂Se₃ by over half.", "The remaining notes are on the crystal's structure and ground state.", "The gap of a halide in r²SCAN+rVV10 is typically 25 to 35% too narrow, by our tests.", "With spin–orbit coupling a gap in r²SCAN+rVV10 is usually too narrow, so it needn't be nearer the real one than the gap without."], "caution": "The crystal's structure or ground state is in some doubt; see the notes after the results.", "values": {"sites": {"Na": {"Vzz_1e21_V_per_m2": 0.74, "asymmetry": 0.27, "isotope": "23Na", "quadrupole_coupling_size_MHz": 1.85, "highest_NQR_line_MHz": 0.938}, "As": {"Vzz_1e21_V_per_m2": 3.56, "asymmetry": 0.29, "isotope": "75As", "quadrupole_coupling_size_MHz": 26.7, "highest_NQR_line_MHz": 13.6}, "I1": {"Vzz_1e21_V_per_m2": 79.0, "asymmetry": 0.02, "Vzz_axis": "along c (towards a neighbouring As)", "isotope": "127I", "quadrupole_coupling_size_MHz": 1314, "highest_NQR_line_MHz": 394}, "I2": {"Vzz_1e21_V_per_m2": 45.9, "asymmetry": 0.22, "Vzz_axis": "towards a neighbouring As", "isotope": "127I", "quadrupole_coupling_size_MHz": 763, "highest_NQR_line_MHz": 227}, "I3": {"Vzz_1e21_V_per_m2": 43.9, "asymmetry": 0.29, "Vzz_axis": "towards a neighbouring As", "isotope": "127I", "quadrupole_coupling_size_MHz": 731, "highest_NQR_line_MHz": 216}, "I4": {"Vzz_1e21_V_per_m2": 45.0, "asymmetry": 0.31, "Vzz_axis": "towards a neighbouring As", "isotope": "127I", "quadrupole_coupling_size_MHz": 748, "highest_NQR_line_MHz": 220}}}, "structure": {"cell": {"a": 11.501, "b": 10.224, "c": 6.168, "beta": 120.75}, "sites": [["Na", "4b", 0, 0.215, 0], ["As", "2a", 0.207, 0, 0.6158], ["I", "2a", 0.2226, 0, 1.0609], ["I", "2a", 0.4945, 0, 0.8335], ["I", "2a", 0.9188, 0, 0.2786], ["I", "4b", 0.2012, 0.28, 0.5695]], "relaxed_in": "r²SCAN+rVV10", "starting_structure": "a calculated one from the Alexandria database"}, "ground_state": {"method": "r²SCAN+rVV10", "program": "dft", "energy_above_hull_meV_per_atom": 98, "magnetic_order": "none"}, "notes_on_the_results": {"notes": ["By Löwdin's projections, I1's p orbital along the axis of Vzz holds 1.33 electrons, and the two across it 1.93 each on average; I2's p orbital along the axis of Vzz holds 1.55 electrons, and the two across it 1.92 each on average; I4's p orbital along the axis of Vzz holds 1.56 electrons, and the two across it 1.92 each on average. These counts move charge from anions to cations, so they compare only between sites with like neighbours, and to about 0.03 electron. In our tests such counts followed large changes of a gradient, but not always those of about 10%.", "The remaining notes are on the crystal's structure and ground state.", "The crystal's relaxation moved far from the starting structure.", "Started from a learned potential's guess instead, DFT relaxes the crystal into another form, with space group Cm and 38.28 Å³ per atom, which is 6 meV per atom lower, and which the energy above the hull doesn't count."]}, "run_times": {"this_property": ["r²SCAN+rVV10 single point with electric field gradients (8 atoms, 150 k-points): 32 s on 4 vCPUs (AMD EPYC).", "r²SCAN+rVV10 single point (8 atoms, 150 k-points): 42 s on 4 vCPUs (AMD EPYC).", "Together these used 4.9 vCPU-minutes."]}}